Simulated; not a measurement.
{"formula": "Rb3NaCo2Br8", "space_group": "P-3m1", "property": "effective masses", "method": {"name": "r²SCAN+U+rVV10 without spin–orbit coupling or phonons, as the bare bands' conductivity masses, averaged over each edge's carriers at 300 K", "program": "The DFT code and BoltzTraP2 26.3.1"}, "notes": ["A carrier's mass is the harmonic mean over directions.", "The distance to the next band is the least at one k-point, among the states within 0.1 eV of the edge.", "The masses are averaged over magnetic domains.", "The moments are held in their order, which a real crystal may have lost at 300 K. Another order, even of nearly the same energy, can halve or double a heavy mass.", "These masses can depend strongly on the U, and with the same U two codes differed by a quarter in one of our tests. Real carriers in such a crystal may hop as small polarons, which are left out.", "The remaining notes are on the crystal's structure and ground state.", "In our tests on five chlorides and bromides, the gap in r²SCAN with a U was up to 1.5 eV too narrow.", "r²SCAN+U+rVV10 can choose the wrong magnetic order, or give one to a crystal that really has none."], "caution": "Some of these results are doubtful; see the notes after them.", "structure": {"cell": {"a": 7.557, "c": 9.529}, "sites": [["Rb", "1a", 0, 0, 0], ["Rb", "2d", "1/3", "2/3", 0.3856], ["Na", "1b", 0, 0, 0.5], ["Co", "2d", "1/3", "2/3", 0.7967], ["Br", "2d", "1/3", "2/3", 0.044], ["Br", "6i", 0.1656, 0.8344, 0.6919]], "relaxed_in": "r²SCAN+U+rVV10 (U = 2.3 eV on Co)", "starting_structure": "a calculated one from the Alexandria database"}, "values": {"electron_mass_mₑ": 27, "electron_masses_by_direction_mₑ": {"in the ab plane": 32, "along c": 20}, "electron_density_of_states_mass_mₑ": 8.5, "effective_density_of_conduction_states_at_300_K_per_cm3": 6.3e+20, "distance_to_the_next_conduction_band_of_its_spin_eV": 0.05, "hole_mass_mₑ": 13, "hole_masses_by_direction_mₑ": {"in the ab plane": 10, "along c": 30}, "hole_density_of_states_mass_mₑ": 10, "effective_density_of_valence_states_at_300_K_per_cm3": 8.3e+20, "distance_to_the_next_valence_band_of_its_spin_eV": 0.0}, "ground_state": {"method": "r²SCAN+U+rVV10", "program": "dft", "energy_above_hull_meV_per_atom": 38, "magnetic_order": "antiferromagnetic"}, "notes_on_the_results": {"notes": ["The magnetic cell is twice as large as the crystal's primitive cell. That folds the bands, so the next band can be the same one, brought from another wavevector."], "on_the_method": {"known_error": "We have no test on magnets or on bands as narrow as its electrons' and holes', whose masses depend strongly on the functional and the U, and whose real carriers often hop as small polarons."}}, "run_times": {"this_property": ["r²SCAN+U+rVV10 single point with band energies, 8 runs (28 atoms, 72 k-points, spin-polarised): from 48 s (bands at 1 k-point) to 4.0 min (bands at 160 k-points) on 16 vCPUs (Intel Xeon), summing to 20 min.", "BoltzTraP2, band interpolation and Boltzmann transport (28 atoms, 42 bands, 231 irreducible k-points): 7 s on 4 vCPUs (Intel Xeon).", "Together these used 5.5 vCPU-hours."]}}